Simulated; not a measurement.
{"material": "amorphous Al₅₈Hf₃₇Ti₅ oxide", "family": "amorphous high-κ oxides", "design": {"base": "Al", "second": "Hf", "second_percent": 37, "third": "Ti", "third_percent": 5, "fourth": null, "fourth_percent": 0, "nitrogen": 0}, "nominal_atomic_percent": {"Al": 21.4, "Hf": 13.65, "O": 63.1, "Ti": 1.85}, "method": "One cell of this glass, which learned potentials quenched from the melt and DFT then relaxed. One cell's values scatter about the glass's. Springs kept the hot anions from pairing. So fast a quench leaves more disorder than a real glass has, and the composition may really crystallise or unmix. VASP then calculated the cells in r²SCAN+rVV10 at one k-point, without spin. A cell counts as relaxed if no force is over 0.15 eV/Å. A learned potential proposes how the ions follow a strain or a field, and directions in which it slides are pinned. That can leave one cell's modulus a fifth too high. The moduli are Voigt's averages, an upper bound. Neighbours are counted within 1.32 times the cation's usual distance to its three nearest anions, and their means are over the cations. The mean bond length averages each kind of bond's median. The formation energy is from the elements' crystals and molecules, whose runs had their own cutoff and k-meshes, with no correction. The electrons' responses are plain r²SCAN's. The spectrum is of independent electrons on a finer mesh, with the empty bands raised by HSE06's shift. Tauc's line is fitted where α is 30,000 to 200,000 per cm, and no gap is given where it ends well below the cells' lowest transitions. The index is at 633 nm, from ε∞ in a finite field, with that spectrum's dispersion.", "check_against_measurements": {"summary": "Against measurements on dense films and bulk glasses of oxides and oxynitrides, this method's mean error, and its root-mean-square error in a change, were: density 1% low and 5% (45 cases); Young's modulus 18% low and 21% (29 cases); index 1% high and 3% (34 cases); dielectric constant κ 3% low and 37% (76 cases); Tauc gap 13% low and 23% (31 cases, and 1 with no value). Over amorphous materials of all sorts, they were 1% high and 2% for 50 bond lengths, and 1% high and 13% for 53 coordination numbers. No formation energy or thermal conductivity was compared.", "properties": {"density": {"bar": "met", "least_change_taken_as_resolved": "12%"}, "Young's modulus": {"bar": "missed, with an error in a change of 21% (23% among films), against a bar of 11% and 64% for predicting no change", "least_change_taken_as_resolved": "26%"}, "refractive index": {"bar": "missed, with an error in a change of 4.1% among films, against a bar of 3.5% and 19% for predicting no change", "least_change_taken_as_resolved": "7%"}, "dielectric constant κ": {"bar": "missed, with an error in a change of 37% (45% among films), against a bar of 15% and 90% for predicting no change", "least_change_taken_as_resolved": "57%"}, "Tauc gap": {"bar": "missed, with an error in a change of 23%, against a bar of 9% and 39% for predicting no change", "least_change_taken_as_resolved": "26%"}, "mean bond length": {"bar": "missed, with an error in a change of 2.7% among films, against a bar of 2% and 22% for predicting no change", "least_change_taken_as_resolved": "4%"}, "mean coordination number": {"bar": "missed, with an error in a change of 13% (15% among films), against a bar of 10% and 69% for predicting no change", "least_change_taken_as_resolved": "17%"}}}, "atoms_in_the_cell": {"Al": 22, "Hf": 14, "O": 65, "Ti": 2}, "density_g_per_cm3": 6.146, "mean_coordination": 5.5, "mean_bond_length_angstrom": 1.95, "formation_energy_ev_per_atom": -3.437, "static_dielectric_constant": 13.184, "refractive_index": 1.916, "tauc_gap_ev": 4.254, "electronic_dielectric_constant": 3.582, "hse06_gap_between_levels_at_gamma_ev": 4.737, "failures": ["It gave no elastic constants. They came out unstable, which this method's noise can cause."], "structure_from_the_learned_potential": {"cubic_cell_side_angstrom": 10.478, "positions_angstrom": {"Al": [[9.855, 8.606, 9.026], [4.823, 6.279, 3.068], [0.693, 0.937, 7.582], [4.507, 7.113, 0.569], [6.004, 2.342, 6.802], [6.08, 5.418, 7.209], [0.85, 4.483, 1.779], [3.132, 2.517, 6.281], [7.84, 6.873, 3.111], [2.378, 9.525, 1.318], [6.885, 2.402, 9.844], [4.787, 0.667, 4.342], [8.105, 4.129, 1.671], [6.318, 3.626, 4.387], [1.718, 0.331, 4.467], [4.415, 3.768, 0.944], [6.084, 9.997, 8.103], [7.798, 10.117, 10.1], [3.296, 4.041, 3.653], [3.785, 5.297, 8.709], [2.251, 1.631, 1.872], [2.659, 5.749, 6.189]], "Hf": [[4.671, 7.915, 5.95], [5.036, 0.451, 0.968], [10.028, 7.437, 1.18], [8.609, 0.089, 6.502], [10.157, 1.505, 0.503], [7.703, 10.123, 2.906], [7.221, 5.972, 9.972], [0.876, 8.781, 6.359], [1.987, 7.134, 3.347], [9.59, 2.285, 3.624], [8.815, 3.645, 7.296], [8.524, 6.925, 6.422], [0.352, 5.781, 8.863], [2.916, 8.607, 8.793]], "O": [[7.793, 5.66, 7.952], [6.633, 0.594, 6.819], [0.474, 3.911, 3.517], [7.718, 9.317, 8.43], [1.201, 0.319, 1.081], [9.395, 9.408, 0.089], [6.826, 9.875, 1.074], [5.586, 2.146, 5.005], [0.094, 6.301, 2.882], [0.566, 5.66, 0.435], [3.336, 0.177, 2.37], [4.963, 9.543, 5.009], [6.221, 7.197, 3.489], [3.676, 6.686, 4.581], [1.049, 1.477, 3.32], [0.714, 1.449, 9.308], [2.033, 9.99, 7.622], [6.0, 0.531, 9.526], [2.656, 7.662, 6.841], [3.327, 1.359, 10.366], [6.465, 7.061, 6.376], [5.591, 5.196, 8.932], [9.944, 4.053, 8.874], [5.839, 0.565, 2.916], [9.868, 5.317, 6.57], [9.641, 3.285, 1.618], [3.403, 4.001, 9.939], [8.325, 1.361, 10.104], [2.786, 4.012, 5.345], [7.446, 3.998, 0.083], [8.682, 8.341, 2.617], [4.319, 5.702, 6.936], [6.693, 4.104, 6.081], [3.519, 6.8, 9.617], [9.102, 6.993, 9.814], [9.332, 3.414, 5.259], [1.275, 8.28, 1.814], [8.573, 6.115, 4.544], [2.426, 5.19, 2.617], [3.544, 2.857, 2.338], [0.513, 0.341, 5.762], [1.064, 8.074, 9.563], [1.398, 2.915, 0.834], [3.711, 9.255, 0.141], [9.127, 8.719, 5.699], [5.003, 4.595, 3.761], [1.884, 2.288, 7.463], [7.605, 3.452, 3.203], [9.02, 0.849, 2.17], [10.116, 9.9, 7.831], [8.18, 5.914, 1.636], [3.174, 1.195, 5.024], [4.977, 5.432, 1.319], [3.769, 7.506, 2.163], [6.131, 7.479, 0.023], [2.06, 5.258, 7.912], [5.591, 2.435, 0.662], [4.772, 8.911, 7.808], [8.378, 0.754, 4.584], [7.087, 2.838, 8.153], [10.195, 7.441, 7.602], [1.75, 9.003, 4.454], [1.206, 6.316, 5.182], [4.421, 2.607, 7.431], [9.462, 1.743, 7.251]], "Ti": [[10.234, 5.153, 4.671], [2.359, 2.463, 9.421]]}}, "structure_relaxed_by_dft": {"cubic_cell_side_angstrom": 10.453, "positions_angstrom": {"Al": [[9.829, 8.585, 8.998], [4.813, 6.278, 3.049], [0.682, 0.93, 7.555], [4.494, 7.151, 0.552], [5.979, 2.345, 6.785], [6.07, 5.406, 7.198], [0.838, 4.481, 1.782], [3.116, 2.516, 6.265], [7.829, 6.856, 3.103], [2.394, 9.481, 1.337], [6.873, 2.397, 9.821], [4.769, 0.67, 4.33], [8.088, 4.11, 1.666], [6.3, 3.624, 4.373], [1.713, 0.329, 4.44], [4.411, 3.777, 0.938], [6.059, 9.972, 8.081], [7.771, 10.091, 10.077], [3.288, 4.025, 3.636], [3.772, 5.276, 8.689], [2.259, 1.622, 1.846], [2.654, 5.733, 6.171]], "Hf": [[4.651, 7.894, 5.943], [5.038, 0.455, 0.982], [10.009, 7.427, 1.161], [8.576, 0.083, 6.498], [10.139, 1.484, 0.515], [7.686, 10.088, 2.922], [7.191, 5.962, 9.961], [0.87, 8.755, 6.327], [1.973, 7.105, 3.337], [9.574, 2.267, 3.625], [8.793, 3.633, 7.294], [8.5, 6.916, 6.416], [0.349, 5.767, 8.834], [2.897, 8.587, 8.775]], "O": [[7.778, 5.639, 7.942], [6.598, 0.603, 6.805], [0.491, 3.89, 3.523], [7.704, 9.301, 8.388], [1.225, 0.298, 1.066], [9.376, 9.395, 0.081], [6.824, 9.848, 1.091], [5.555, 2.152, 4.993], [0.086, 6.248, 2.862], [0.563, 5.648, 0.428], [3.343, 0.173, 2.38], [4.963, 9.522, 4.995], [6.21, 7.203, 3.471], [3.658, 6.666, 4.571], [1.049, 1.465, 3.285], [0.714, 1.424, 9.284], [2.026, 9.968, 7.594], [5.998, 0.517, 9.515], [2.637, 7.636, 6.828], [3.32, 1.354, 10.355], [6.447, 7.049, 6.371], [5.575, 5.183, 8.918], [9.937, 4.022, 8.868], [5.834, 0.585, 2.914], [9.846, 5.308, 6.575], [9.624, 3.276, 1.624], [3.391, 3.986, 9.917], [8.307, 1.358, 10.091], [2.782, 4.008, 5.329], [7.438, 3.984, 0.076], [8.682, 8.315, 2.613], [4.313, 5.697, 6.919], [6.684, 4.1, 6.065], [3.504, 6.783, 9.586], [9.075, 6.979, 9.776], [9.32, 3.406, 5.262], [1.263, 8.258, 1.82], [8.545, 6.101, 4.542], [2.428, 5.176, 2.598], [3.545, 2.85, 2.319], [0.504, 0.348, 5.733], [1.05, 8.048, 9.555], [1.392, 2.903, 0.828], [3.725, 9.207, 0.152], [9.091, 8.7, 5.668], [4.989, 4.596, 3.739], [1.863, 2.285, 7.44], [7.594, 3.44, 3.202], [9.007, 0.833, 2.174], [10.094, 9.866, 7.799], [8.147, 5.896, 1.629], [3.16, 1.194, 5.017], [4.978, 5.448, 1.298], [3.745, 7.504, 2.157], [6.121, 7.498, 10.45], [2.061, 5.233, 7.886], [5.581, 2.437, 0.655], [4.749, 8.888, 7.792], [8.349, 0.762, 4.583], [7.06, 2.834, 8.133], [10.18, 7.426, 7.578], [1.748, 8.98, 4.435], [1.197, 6.3, 5.169], [4.398, 2.615, 7.422], [9.431, 1.728, 7.244]], "Ti": [[10.202, 5.128, 4.669], [2.34, 2.449, 9.391]]}}, "run_times": ["melt and quench on the learned potential PET-MAD-S 1.6 (with VASP's single points, to correct its pressure), 6 runs (100 to 103 atoms): 8,754 to 9,205 s each on 4 vCPUs (AMD EPYC).", "r²SCAN+rVV10 relaxation in VASP, 6 runs (100 to 103 atoms): 308 to 784 s each on 16 vCPUs (AMD EPYC).", "r²SCAN response to a field in VASP, 4 runs (103 atoms): 957 to 1,699 s each on 16 vCPUs (AMD EPYC, Intel Xeon).", "r²SCAN+rVV10 force constants in VASP, 4 runs (103 atoms): 577 to 1,059 s each on 16 vCPUs (AMD EPYC).", "r²SCAN+rVV10 elastic constants in VASP, 5 runs (100 to 103 atoms): 884 to 3,649 s each on 16 vCPUs (AMD EPYC, Intel Xeon).", "HSE06 levels in VASP, 4 runs (103 atoms): 166 to 227 s each on 16 vCPUs (AMD EPYC).", "r²SCAN optical spectrum in VASP, 4 runs (103 atoms): 490 to 786 s each on 16 vCPUs (AMD EPYC, Intel Xeon).", "r²SCAN+rVV10 elastic constants in VASP, with no result: 1,316 s on 16 vCPUs (AMD EPYC)."]}